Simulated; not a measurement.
{"formula": "Li2GeF6", "space_group": "P4_2/mnm", "property": "point defect", "of": {"defect": "Tm on Li's site"}, "method": {"name": "HSE06 supercell at one k-point, with the atoms held where r²SCAN left them after a search in PBEsol, and corrected for its size, with the 4f electrons of Tm held in the core, as many as Tm³⁺ has", "program": "VASP 6.6.1, with our DFT code for the band gap and the permittivities, and pydefect 0.10.1 for the correction", "known_error": "This sort of defect wasn't checked systematically, but donors' levels deeper than 0.1 eV were 0.3 eV from measured ones on average, and anion vacancies' 0.5 eV; any level at which the 4f shell of Tm gains or loses an electron is missing, and so is any charge that needs one."}, "notes": ["Charges from +2 to −2 were calculated, in a supercell of 90 atoms whose images lie 9.9 Å apart. There, at one mean-value k-point, away from Γ, VASP relaxed 20 defect structures with PBEsol, and then, with r²SCAN, the best at each charge that the defect held. A relaxation stops, often at its first step in the second functional, once it is predicted to gain under 4 meV more in the first or 8 meV in the second, and that gain is counted. One that runs out of steps may have up to 50 meV left. The size correction (after Kumagai and Oba) uses a static permittivity of 5.6 to 6.3 by axis.", "The 4f electrons of Tm are held in the core, so any band edge, level or trapping that they would bring is left out.", "Only the nearest neighbours are listed, so longer bonds may be left out.", "The remaining notes are on the crystal's structure and ground state.", "The gap of a halide in r²SCAN is typically 25 to 35% too narrow, by our tests."], "caution": "Some of these results are doubtful; see the notes after them.", "values": {"host_band_gap_eV": 8.81, "stable_charges": [2, 0, -2], "transition_levels": [{"charges": "+2/0", "above_valence_band_eV": 5.67, "below_conduction_band_eV": 3.14}, {"charges": "0/-2", "above_valence_band_eV": 7.14, "below_conduction_band_eV": 1.67}]}, "structure": {"cell": {"a": 4.558, "c": 8.756}, "sites": [["Li", "4e", 0, 0, 0.3384], ["Ge", "2a", 0, 0, 0], ["F", "4f", 0.2805, 0.2805, 0], ["F", "8j", 0.3096, 0.3096, 0.3493]], "relaxed_in": "r²SCAN", "starting_structure": "a calculated one from the Materials Project"}, "ground_state": {"method": "r²SCAN", "program": "our DFT code", "energy_above_hull_meV_per_atom": 0, "magnetic_order": "none"}, "notes_on_the_results": {"notes": ["VASP then ran HSE06 on five of the defect's structures and on the perfect cell, with the atoms held. Those are the states that were stable in r²SCAN or might become so, and the hybrid hasn't tested any other charge. The valence-band top is the perfect cell's highest level, moved by r²SCAN's step from its k-point to the true top, and the gap of 8.8 eV is HSE06's by our DFT code.", "As the Fermi level rises through the gap, the defect's charge goes from +2 to 0, then −2. (+2/0) lies 5.67 eV above the valence-band top and 3.14 eV below the conduction-band bottom. It takes more than one electron at once (negative U), and there the charge +1 lies 0.40 eV higher. (0/−2) lies 7.14 eV above the valence-band top and 1.67 eV below the conduction-band bottom. It takes more than one electron at once (negative U), and there the charge −1 lies 0.29 eV higher.", "Counting from the valence-band top, the study from r²SCAN's energies, in the same gap, has (+2/0) at 5.66 eV; (0/−2) at 7.13 eV.", "At a charge of +2, it has 6 F at 2.11 to 2.18 Å, where Li had 6 F at 2.00 to 2.05 Å. At a charge of 0, it has 6 F at 2.00 to 2.30 Å, where Li had 6 F at 2.00 to 2.05 Å, and lies 0.4 Å off the site, and 2 F atoms have moved 0.7 Å off their sites. At a charge of −2, it has 7 F at 2.06 to 2.29 Å, where Li had 6 F at 2.00 to 2.05 Å (of which 1 F is now 2.70 Å away), and lies 0.7 Å off the site, and 2 F atoms have moved 0.8 to 1.0 Å off their sites.", "In the study in r²SCAN, the last electron at a charge of −2 is bound hardly more deeply, if at all, than one that traps itself in the perfect crystal, which gains 1.80 eV with its self-interaction avoided. So it may belong or pass to the host, and that charge may not be stable. HSE06 often makes so wide a gap too narrow, by a few tenths of an eV or, in the widest, by over 2 eV, so levels may lie further from one edge or both than is given, and one just inside the true gap may be missed."]}, "run_times": {"this_property": ["Our DFT code, r²SCAN single point (18 atoms, 75 k-points): 6 s on 4 vCPUs (AMD EPYC).", "Our DFT code, HSE06 single point with band energies (18 atoms, 32 k-points, bands at 1 k-point): 19 s on 16 vCPUs (Intel Xeon).", "Our DFT code, r²SCAN single point with band energies (18 atoms, 128 k-points, bands at 4 k-points): 16 s on 4 vCPUs (Intel Xeon).", "Our DFT code, r²SCAN DFPT Γ-point phonons, permittivity and Born charges with their ground state (18 atoms, 75 k-points, further k-points of its own for the field's response): 36 s on 16 vCPUs (AMD EPYC).", "pydefect, finite-size charge corrections, 23 runs: 2 to 3 s each on 4 vCPUs, summing to 50 s.", "Its runs, timed or not, include those on the perfect crystal, and the semilocal search for the defect's structures."]}}